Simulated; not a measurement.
{"formula": "Ti2MoFe5B2", "space_group": "P4/mbm", "property": "orbital make-up of the electronic states", "method": {"name": "r²SCAN, with Löwdin's projections of the states", "program": "our DFT code", "known_error": "In our tests on 61 crystals, our DFT code and VASP agreed within 0.05 eV on a centre and 1 point on a share nine times in ten, but another choice of orbitals often changes a share by 10 to 60% of itself, and typically moves a centre by 0.1 eV, or by 0.3 for an early metal's d and 0.7 for a metal's p."}, "notes": ["Our DFT code projects the states on free atoms' orbitals, made orthogonal by Löwdin's method, and our own script averages over energy, so counts and shares are approximate.", "A shell's centre is the mean energy of the middle 80% of its filled states, over all its element's atoms, and its marks are the means around their 10% and 90% points. Its count includes its share of the bonds, so a formally empty shell has one too.", "Energies are from the Fermi level, and states are counted down to −12 eV, or −17 for Ti 3d, Mo 4d and B 2p. A shell may have gaps between its marks, so its centre is a mean and needn't be a level. Weight in a distant band can pull a mark far out, and the centre too.", "Densities of states are of both spins, and are converged to about 5%, except beside narrow peaks and in dips. Those at the Fermi level are averaged over about 0.1 eV, so beside a steep edge they take in its tail.", "The rest of the states lies in shells that aren't named, such as most elements' outer s, or in no orbital, as between the atoms. Most metals' empty p shells aren't projected on, so their neighbours' counts and shares take in part of that weight.", "The remaining notes are on the crystal's structure and ground state.", "r²SCAN puts the magnetic metals Cr, Fe and Co too low in energy beside many of their compounds, so one that has been made can seem unstable, most of all where that element is among its competing phases."], "structure": {"cell": {"a": 8.631, "c": 2.869}, "sites": [["Ti", "4g", 0.174, 0.674, 0], ["Mo", "2a", 0, 0, 0], ["Fe", "2c", 0, 0.5, 0.5], ["Fe", "8j", 0.0706, 0.2179, 0.5], ["B", "4g", 0.3797, 0.8797, 0]], "relaxed_in": "r²SCAN", "starting_structure": "a calculated one from the Alexandria database"}, "values": {"filled_shells": {"Ti 3d": {"electrons_per_atom": 2.8, "centre_eV": -2.44, "lower_mark_eV": -5.1, "upper_mark_eV": -1.0}, "Mo 4d": {"electrons_per_atom": 5.2, "centre_eV": -3.68, "lower_mark_eV": -5.2, "upper_mark_eV": -2.0}, "Fe 3d": {"electrons_per_atom": 6.9, "centre_eV": -2.28, "lower_mark_eV": -4.6, "upper_mark_eV": -0.8}, "B 2p": {"electrons_per_atom": 2.7, "centre_eV": -4.43, "lower_mark_eV": -6.5, "upper_mark_eV": -1.9}}, "states_at_the_fermi_level_per_eV_per_atom": 0.091, "mean_states_per_eV_per_atom_in_ranges_from_the_fermi_level": {"−1.5 to 0 eV": 0.96, "−0.3 to 0 eV": 0.14, "0 to 0.3 eV": 0.26, "0 to 1.5 eV": 1.07}, "shares_at_the_fermi_level_percent": {"Fe 3d": 55, "Ti 3d": 22, "Mo 4d": 10, "B 2p": 4, "the rest": 9}, "states_at_the_fermi_level_per_eV_per_atom_of_its_element": {"Ti 3d": 0.1, "Mo 4d": 0.088, "Fe 3d": 0.1, "B 2p": 0.017}}, "ground_state": {"method": "r²SCAN", "program": "our DFT code", "energy_above_hull_meV_per_atom": 192, "magnetic_order": "none"}, "notes_on_the_results": {"notes": ["Within 1.5 eV of the Fermi level the density of states, per eV and atom and averaged over about 0.1 eV, is highest (1.83) at the lower end of that range. Within 1.5 eV of the Fermi level it is lowest (0.090) at +0.05 eV."]}, "run_times": {"this_property": ["Our DFT code, r²SCAN single point with density of states (20 atoms, 192 k-points, 1,472-point k-mesh for the density of states): 36 s on 16 vCPUs (AMD EPYC)."]}}